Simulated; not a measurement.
{"formula": "Sr3BiN", "space_group": "Pm-3m", "property": "point defect", "of": {"defect": "interstitial Bi"}, "method": {"name": "r²SCAN+rVV10 supercell at one k-point, searched from several starting structures in PBEsol, corrected for its size, and set against HSE06's band edges", "program": "VASP 6.6.1, with our DFT code for the band edges and the permittivity, and pydefect 0.10.1 for the correction", "known_error": "This sort of defect wasn't checked systematically, but donors' levels deeper than 0.1 eV were 0.4 eV from measured ones on average, and anion vacancies' 0.6 eV; formation energies were 0.5 eV off for Schottky and Frenkel pairs, nearly all in halides, and a like calculation of neutral oxygen vacancies was 0.8 eV off."}, "notes": ["Charges from +1 to −3 were calculated, in a supercell of 50 atoms whose images lie 11.6 Å apart. There, at one mean-value k-point, away from Γ, VASP relaxed 22 defect structures with PBEsol, and then, with r²SCAN+rVV10, the best at each charge that the defect held. A relaxation stops, often at its first step in the second functional, once it is predicted to gain under 4 meV more in the first or 8 meV in the second, and that gain is counted. One that runs out of steps may have up to 50 meV left. The size correction (after Kumagai and Oba) uses a static permittivity of 28.", "N₂ is taken as no richer than at 1000 K and 1 bar, and all else is at 0 K.", "Only its likeliest places were calculated, so a lower one may have been missed. Only the nearest neighbours are listed, so longer bonds may be left out.", "The remaining notes are on the crystal's structure and ground state.", "The ground state's two gaps alone don't show whether spin–orbit coupling has inverted the bands.", "Without spin–orbit coupling, the gap in r²SCAN+rVV10 of a compound of Pb, Bi or Po can be far wider than the real one, as it is in PbTe and Bi₂Te₃.", "With spin–orbit coupling a gap in r²SCAN+rVV10 is usually too narrow, unless the bands are inverted, so it needn't be nearer the real one than the gap without."], "caution": "Some of these results are doubtful; see the notes after them.", "structure": {"cell": {"a": 5.199}, "sites": [["Sr", "3c", 0, 0.5, 0.5], ["Bi", "1a", 0, 0, 0], ["N", "1b", 0.5, 0.5, 0.5]], "relaxed_in": "r²SCAN+rVV10", "starting_structure": "a calculated one from the Materials Project"}, "values": {"host_band_gap_eV": 0.92, "stable_charges": [1, -1], "transition_levels": [{"charges": "+1/-1", "above_valence_band_eV": 0.19, "below_conduction_band_eV": 0.73}], "formation_energy_with_fermi_level_at_valence_band_top_eV": {"+1": 4.06, "-1": 4.43}, "formation_energy_with_fermi_level_in_mid_gap_eV": 3.97, "growth_for_these_energies": {"favours_the_defect": "most", "chemical_potentials_from_elements_at_0_K_eV": {"Bi": -1.09}, "in_equilibrium_with": ["N₂ gas at 1000 K and 1 bar", "solid Sr₄Bi₃ (structure by analogy)"]}, "opposite_growth": {"chemical_potentials_from_elements_at_0_K_eV": {"Bi": -3.38}, "in_equilibrium_with": ["elemental Sr", "solid Sr₂N from the Materials Project"], "adds_to_formation_energy_eV": 2.29}}, "ground_state": {"method": "r²SCAN+rVV10", "program": "our DFT code", "energy_above_hull_meV_per_atom": 0, "magnetic_order": "none"}, "notes_on_the_results": {"notes": ["Aligned by the mean electrostatic potential, HSE06's valence-band top lies 0.35 eV below r²SCAN+rVV10's, and its conduction-band bottom 0.08 eV above r²SCAN+rVV10's, whose gap is 0.49 eV with the supercell's settings. These values leave out spin–orbit coupling, which narrows the ground state's gap by 0.21 eV. Unless it is said below, a deep level stays put while those edges move, so its depth changes by that edge's shift.", "The level (+1/−1) takes more than one electron at once (negative U), and there the charge 0 lies 0.14 eV higher with its hole self-trapped (and its self-interaction taken out).", "At a charge of −1, it has 1 Bi at 2.80 Å and 4 Sr at 3.14 Å, and one Bi atom has moved 1.4 Å away from it. At a charge of +1, it has 1 N at 2.32 Å and 2 Bi at 3.17 Å, and 2 Sr atoms have moved 0.9 Å away from it.", "From its element at 0 K, whatever else that would form, it costs 1.09 eV less.", "These further numbers aren't settled. The distortion that traps the hole costs 0.49 eV, so that its light would peak at 0.39 eV.", "With the Fermi level at the valence-band top, the formation energy is 4.39 eV at a charge of 0. By these runs that charge is never stable.", "The remaining notes are on the crystal's structure and ground state.", "Learned potentials relaxed some other structures of this formula and put them higher, and DFT didn't calculate them, so one may still be lower."]}, "run_times": {"this_property": ["Our DFT code, r²SCAN single point, 2 runs (5 atoms): 5 s (54 k-points) and 6 s (256 k-points) on 4 vCPUs (AMD EPYC).", "Our DFT code, r²SCAN single point with band energies, 3 runs (5 atoms): from 5 s (256 k-points, bands at 2 k-points) to 10 s (256 k-points, bands at 44 k-points) on 4 vCPUs (AMD EPYC), summing to 21 s.", "Our DFT code, HSE06 single point (5 atoms, 108 k-points): 14 s on 16 vCPUs (AMD EPYC).", "Our DFT code, r²SCAN DFPT Γ-point phonons, permittivity and Born charges with their ground state (5 atoms, 256 k-points, 2,048-point k-mesh for the density and further k-points of its own for the field's response): 26 s on 16 vCPUs (AMD EPYC).", "pydefect, finite-size charge corrections, 26 runs: 2 to 3 s each on 4 vCPUs (AMD EPYC), summing to 67 s.", "Its runs, timed or not, include those on the perfect crystal, and any on an element, but not those behind its hull of competing phases."]}}